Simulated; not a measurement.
{"formula": "K3EuV2O8", "space_group": "P2_1/m", "property": "refractive index and optical absorption", "method": {"name": "r²SCAN by independent particles, moved to HSE06's gap, without excitons, local fields, phonons or spin–orbit coupling", "program": "dft", "known_error": "We have no test on magnets, and in our tests on 54 other crystals with direct gaps over 1.2 eV, it missed the refractive index measured below the gap by 3% on average."}, "notes": ["Spin–orbit coupling, which is left out, splits a partly filled f shell, and may change the gap and this spectrum markedly.", "The onsets share the error of HSE06's gap. We have no test on trivalent europium, whose empty 4f level may set the gap, and in our tests on three chalcogenides of divalent europium, whose gaps start from 4f levels, HSE06 was 1 to 1.5 eV narrower than the measured gap.", "Coordinates of k are in the reciprocal axes of the conventional cell.", "The remaining notes are on the crystal's structure and ground state.", "r²SCAN puts Eu's filled 4f levels too high, which narrows the gap of a compound of divalent Eu or closes it, and its volume can be 5% too small. It also binds trivalent Eu too weakly, by about 0.6 eV for each Eu atom beyond its usual error, in our test against measurement.", "Beside the open 4f shell of trivalent Ce, Eu or Yb, the gap in r²SCAN usually opens at the 4f levels, and was 4 to 8 times too narrow in our tests on five oxides.", "r²SCAN can choose the wrong magnetic order, or give one to a crystal that really has none."], "caution": "Some of these results are doubtful; see the notes after them.", "structure": {"cell": {"a": 7.498, "b": 5.94, "c": 9.831, "beta": 90.68}, "sites": [["K", "2e", 0.0027, 0.25, 0.192], ["K", "2e", 0.313, 0.25, 0.9198], ["K", "2e", 0.8638, 0.25, 0.5825], ["Eu", "2e", 0.5082, 0.25, 0.2874], ["V", "2e", 0.312, 0.25, 0.5753], ["V", "2e", 0.7405, 0.25, 0.9097], ["O", "2e", 0.2031, 0.25, 0.4222], ["O", "2e", 0.5296, 0.25, 0.5327], ["O", "2e", 0.6669, 0.25, 0.0747], ["O", "2e", 0.9635, 0.25, 0.9071], ["O", "4f", 0.2607, 0.0138, 0.6684], ["O", "4f", 0.3375, 0.5128, 0.1725]], "relaxed_in": "r²SCAN", "starting_structure": "a calculated one from the Materials Project"}, "values": {"refractive_index_at_long_wavelengths": 1.8, "electronic_permittivity": 3.25, "refractive_index_at_589_nm": 1.84, "refractive_index_at_589_nm_by_polarisation": {"at 31° from a": 1.82, "along b": 1.83, "at 30° from c": 1.86}, "birefringence_at_long_wavelengths": 0.023, "birefringence_at_589_nm": 0.033, "abbe_number": 30, "onset_of_direct_absorption_at_1_per_μm_eV": 3.38, "onset_above_band_gap_eV": 0.16, "onset_of_direct_absorption_at_10_per_μm_eV": 6.67, "direct_absorption_at_589_nm_per_μm": 0, "efficiency_of_an_ideal_solar_cell_0.5_μm_thick_by_direct_absorption_percent": 1.8}, "ground_state": {"method": "r²SCAN", "program": "dft", "energy_above_hull_meV_per_atom": 0, "magnetic_order": "ferromagnetic", "kind_of_order_is_decided_in_this_method": false}, "notes_on_the_results": {"notes": ["Every transition is moved up by 2.59 eV, which makes the least direct gap 3.23 eV, as in HSE06. That is also its band gap, to within 0.02 eV.", "The transition across r²SCAN's least direct gap, at a point near k = (0.3, 0, 0.17), is forbidden or nearly so: its Kane energy 2|p|²/m is under 0.01 eV. No transition at that point up to 3.0 eV higher has a mean Kane energy of 1 eV.", "Some polarisation reaches 1 per μm at 3.36 eV, and at 3.45 eV all of them do, a spread of 0.10 eV. The first polarisation lies along b and the last at 40° from a, 90° apart.", "Up to 10 eV, the mean ε₂, smoothed, has peaks of 0.52 at 3.6 eV, 0.44 at 4.3 eV, 3.9 at 7.3 eV and 4.0 at 8.7 eV.", "The shift exceeds the gap that it corrects, so the strength of the absorption near the edge is uncertain. Where that absorption is strong, the index is uncertain too, even at long wavelengths. In a magnet one shift for all transitions is crude, and those within an ion's own shell, which colour many such crystals, are missing. r²SCAN misplaces the f levels of Eu, so the transitions from or to them are unreliable.", "The remaining notes are on the crystal's structure and ground state.", "Learned potentials relaxed some other structures of this formula and put them higher, and DFT didn't calculate them, so one may still be lower.", "Its Eu has a moment of about 6 μB, which marks it as trivalent, or nearly so. The real trivalent ion has no moment in its ground state, since its orbital moment, which is left out here, cancels its spin. r²SCAN also puts its one empty majority-spin 4f level at or just above the Fermi level, which closes any real gap or makes it far too narrow.", "The magnetic order is undecided, since the lowest states are too close to rank with confidence.", "The gap depends on the order: in r²SCAN and on the same k-points, another state, with opposed spins and no net moment, has a gap that is 0.09 eV wider."]}, "run_times": {"this_property": ["HSE06 single point with band energies (28 atoms, 18 k-points, bands at 8 k-points, spin-polarised): 1.9 min on 16 vCPUs (AMD EPYC).", "r²SCAN single point with independent-particle optics, 2 runs (28 atoms, 90 k-points, spin-polarised): 2.2 min (1 k-point for the optics, 81 empty bands) and 33 min (135 empty bands) on 16 vCPUs (AMD EPYC).", "Together these used 10 vCPU-hours."]}}